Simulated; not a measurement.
{"formula": "BaBeF4", "space_group": "Pnma", "property": "Seebeck coefficient against doping and temperature", "of": {"carriers": "electrons"}, "method": {"name": "Boltzmann equation at a constant relaxation time, on r²SCAN's bands with spin–orbit coupling", "program": "The DFT code and BoltzTraP2 26.3.1", "known_error": "In our only tests with gaps over 1 eV in r²SCAN, on three oxides and TiCoSb, whose gaps reach 2.2 eV, it fell short of all 14 measured coefficients, typically by a third. Our checks add no k-points between the lines that a note describes, so a value can occasionally be off by several times what they show, above all where many bands cross near an edge, as in a supercell."}, "notes": ["Each mass is that of one parabolic band with as many electrons and the same conductivity or Seebeck coefficient.", "The values without an axis are for grains of all orientations side by side.", "While one sign of carrier conducts, the coefficient depends on how the relaxation time changes with energy, and not on its length. The second set of values has scattering in proportion to the density of states, which in doped crystals missed measurements by more, nearly always falling short, and sometimes had the wrong sign.", "The highest power factor is sought among the dopings of 10¹⁷ to 10²¹ per cm³ that give the coefficient the carriers' own sign, and leave the Fermi level within 0.5 eV of the gap.", "Doping only moves the Fermi level in the static crystal's bands, which is crude at 10²¹ per cm³. Phonon drag and polarons are left out, and whether the crystal can be so doped or so heated isn't calculated.", "The remaining notes are on the crystal's structure and ground state.", "The gap of a halide in r²SCAN is typically 25 to 35% too narrow, by our tests."], "caution": "Some of these results are doubtful; see the notes after them.", "values": {"net_doping_per_cm3": [1e+18, 1e+19, 1e+20, 1e+21], "seebeck_coefficient_microvolt_per_K": {"300 K": [-415, -223, -74, null], "600 K": [-505, -309, -132, null], "900 K": [-558, -361, -175, null]}, "seebeck_coefficient_with_scattering_by_density_of_states_microvolt_per_K": {"300 K": [-370, -181, -48, null], "600 K": [-456, -262, -92, null], "900 K": [-506, -310, -127, null]}, "seebeck_coefficient_by_axis_microvolt_per_K": {"a": {"300 K": [-414, -223, -74, null], "600 K": [-504, -308, -131, null], "900 K": [-556, -359, -172, null]}, "b": {"300 K": [-416, -224, -75, null], "600 K": [-508, -312, -136, null], "900 K": [-564, -367, -182, null]}, "c": {"300 K": [-414, -222, -73, null], "600 K": [-502, -306, -129, null], "900 K": [-553, -356, -169, null]}}, "conductivity_over_relaxation_time_1e18_per_ohm_m_s": {"300 K": [0.051, 0.51, 4.9, null], "600 K": [0.05, 0.49, 4.8, null], "900 K": [0.047, 0.47, 4.6, null]}, "conductivity_over_relaxation_time_by_axis_1e18_per_ohm_m_s": {"a": {"300 K": [0.048, 0.48, 4.5, null], "600 K": [0.046, 0.46, 4.4, null], "900 K": [0.044, 0.44, 4.2, null]}, "b": {"300 K": [0.06, 0.6, 5.8, null], "600 K": [0.059, 0.59, 5.7, null], "900 K": [0.057, 0.57, 5.6, null]}, "c": {"300 K": [0.046, 0.45, 4.3, null], "600 K": [0.044, 0.43, 4.1, null], "900 K": [0.041, 0.41, 3.9, null]}}, "fermi_level_above_the_conduction_band_bottom_eV": {"300 K": [-0.06, 0.01, 0.14, null], "600 K": [-0.17, -0.05, 0.12, null], "900 K": [-0.31, -0.13, 0.09, null]}, "conductivity_mass_in_electron_masses": {"300 K": [0.55, 0.55, 0.58, null], "600 K": [0.57, 0.57, 0.59, null], "900 K": [0.59, 0.6, 0.62, null]}, "seebeck_mass_in_electron_masses": {"300 K": [0.54, 0.54, 0.55, null], "600 K": [0.55, 0.55, 0.55, null], "900 K": [0.55, 0.55, 0.55, null]}, "highest_power_factor_over_relaxation_time_1e10_W_per_m_K2_s": {"300 K": 3.1, "600 K": 8.3, "900 K": 14}, "doping_at_that_power_factor_per_cm3": {"300 K": 4e+19, "600 K": 9e+19, "900 K": 2e+20}, "seebeck_coefficient_at_that_power_factor_microvolt_per_K": {"300 K": -131, "600 K": -137, "900 K": -143}, "gap_of_these_bands_eV": 8.7}, "structure": {"cell": {"a": 8.874, "b": 5.261, "c": 7.042}, "sites": [["Ba", "4c", 0.1874, 0.25, 0.1544], ["Be", "4c", 0.0539, 0.25, 0.6937], ["F", "4c", 0.1738, 0.25, 0.5361], ["F", "4c", 0.389, 0.25, 0.8715], ["F", "8d", 0.08, 0.0121, 0.8211]], "relaxed_in": "r²SCAN", "starting_structure": "a measured one from the Crystallography Open Database"}, "ground_state": {"method": "r²SCAN", "program": "dft", "energy_above_hull_meV_per_atom": 0, "magnetic_order": "none"}, "notes_on_the_results": {"notes": ["The bands have a gap of 8.70 eV, against a gap of 8.70 eV without spin–orbit coupling.", "Within 0.3 eV of their bottom, the conduction bands have minima at Γ (one valley).", "The sums count the calculated bands' states within 1.2 eV of the band edges, with BoltzTraP2's limit on the Fermi function's argument (fd._FD_XMAX) set to 60. For the second set, our script finds the mean squared velocity at each energy in bins of 0.005 meV, on up to eight randomly shifted k-meshes.", "BoltzTraP2 interpolated the bands from 253 k-points that symmetry leaves distinct, and misses further points near the edges by about 1 meV. The crystal's lattice planes lie up to 8.9 Å apart, so each k-point near a band edge was put on a line of 12 across the zone, at right angles to those planes. As a check, the sums were repeated with lines of half as many, and with a Fourier series that is smoother from one line to the next, each time with other random shifts. That changes the given tables of Seebeck coefficients and conductivities by 3% or less, with a coefficient's size taken as at least 86 μV/K and at most 500.", "A null Seebeck coefficient at one doping is where the Fermi level would lie over 0.5 eV beyond the gap, which wasn't calculated."]}, "run_times": {"this_property": ["r²SCAN+SOC single point with band energies, 3 runs (24 atoms, 36 k-points): from 24 s (bands at 29 k-points) to 35 s (bands at 61 k-points) on 16 vCPUs (AMD EPYC), summing to 85 s.", "r²SCAN+SOC single point with band energies (24 atoms, 36 k-points, bands at 175 k-points): 66 s on 16 vCPUs (Intel Xeon).", "BoltzTraP2, band interpolation and Boltzmann transport, 3 runs (24 atoms, 32 bands): from 65 s (253 irreducible k-points) to 85 s (180 irreducible k-points) on 4 vCPUs (Intel Xeon), summing to 3.8 min.", "BoltzTraP2, band interpolation and search for valleys (24 atoms, 32 bands, 84 irreducible k-points): 3 s on 4 vCPUs (AMD EPYC).", "Together these used 56 vCPU-minutes."]}}